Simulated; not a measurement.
{"material": "amorphous Si₆₉Ca₃₁ oxide", "nominal_atomic_percent": {"Ca": 11.52, "O": 62.83, "Si": 25.65}, "how_its_cells_were_made": "The learned potential PET-MAD-S 1.6 cooled 6 melts of about 101 atoms (starting temperature 3900 to 4500 K) at 86 to 98 K/ps, with its pressure corrected to DFT's, to 45% of their starting temperature, and then to 300 K in a few ps. VASP, in r²SCAN+rVV10 without spin, then relaxed each glass's atoms and volume at 0 K. Springs kept the hot anions from pairing. So fast a quench leaves more disorder than a real glass has, and the composition may really crystallise or unmix.", "cell": "Number 4 of 6. One cell's values scatter about the glass's.", "atoms_in_the_cell": {"Ca": 12, "O": 64, "Si": 26}, "structure": {"method": "A learned potential's quench, last relaxed in r²SCAN+rVV10 by our DFT code.", "cubic_cell_side_angstrom": 11.352, "positions_angstrom": {"Ca": [[1.75, 8.43, 10.07], [11.32, 2.02, 2.58], [3.79, 6.81, 7.6], [8.42, 10.11, 9.83], [6.57, 3.56, 10.23], [7.49, 6.16, 0.85], [8.07, 11.34, 6.3], [5.28, 3.25, 6.35], [10.43, 2.0, 10.92], [6.55, 7.27, 5.73], [10.21, 7.81, 0.67], [1.0, 0.47, 5.36]], "O": [[2.68, 8.88, 8.15], [0.1, 11.2, 3.43], [9.64, 0.52, 9.18], [8.41, 5.54, 7.79], [7.04, 0.24, 4.07], [7.33, 9.35, 5.26], [2.08, 6.37, 9.25], [9.02, 7.09, 2.43], [10.86, 6.35, 8.6], [10.34, 8.35, 7.06], [4.7, 1.56, 3.96], [3.74, 3.26, 2.31], [6.9, 2.78, 4.34], [0.56, 7.05, 5.23], [3.5, 4.62, 6.72], [10.27, 0.92, 6.56], [8.29, 4.86, 3.48], [2.75, 9.05, 3.44], [7.03, 10.76, 8.3], [5.76, 4.62, 0.99], [6.84, 3.51, 7.97], [9.44, 2.98, 8.2], [1.38, 4.5, 5.08], [7.74, 11.09, 0.63], [1.88, 0.09, 7.7], [6.87, 9.41, 2.58], [0.64, 6.13, 0.78], [4.96, 10.02, 4.19], [6.03, 1.15, 6.7], [9.28, 6.82, 5.07], [6.12, 7.0, 7.87], [9.48, 9.82, 2.16], [1.98, 6.04, 3.08], [3.13, 5.14, 0.76], [10.78, 8.68, 9.79], [0.41, 8.76, 2.32], [7.0, 5.81, 10.07], [1.93, 2.4, 6.58], [8.51, 7.79, 8.87], [5.39, 1.33, 9.38], [1.99, 1.89, 3.85], [10.84, 5.39, 3.51], [10.44, 9.16, 4.62], [1.01, 4.52, 7.65], [4.29, 2.95, 11.07], [6.55, 1.67, 1.94], [2.12, 10.04, 0.84], [4.21, 7.86, 5.52], [0.32, 4.47, 10.16], [4.41, 10.8, 7.9], [9.6, 5.73, 0.03], [3.32, 0.69, 1.93], [3.22, 0.44, 10.72], [2.57, 7.67, 1.16], [8.63, 3.78, 5.89], [8.06, 2.24, 11.13], [2.83, 10.15, 5.77], [8.07, 8.58, 0.32], [2.99, 2.28, 8.91], [9.31, 1.41, 1.91], [6.36, 5.08, 5.32], [0.93, 1.09, 0.65], [10.97, 3.63, 1.11], [0.35, 1.91, 8.7]], "Si": [[3.36, 1.87, 3.05], [8.0, 9.69, 1.46], [1.79, 1.68, 8.05], [10.19, 1.52, 8.05], [8.31, 3.94, 7.5], [2.31, 0.32, 0.72], [0.88, 5.77, 4.24], [10.49, 7.83, 5.54], [7.41, 6.5, 8.7], [6.27, 1.57, 3.52], [3.98, 1.71, 10.07], [10.96, 4.92, 0.22], [4.31, 4.02, 1.01], [2.03, 4.07, 6.5], [7.55, 4.2, 4.75], [7.95, 1.35, 1.1], [3.72, 9.16, 4.76], [10.14, 7.77, 8.6], [3.0, 10.25, 7.42], [2.02, 8.94, 2.04], [5.76, 0.34, 8.05], [0.8, 5.45, 8.95], [6.56, 10.02, 4.05], [10.75, 9.82, 3.16], [9.36, 6.08, 3.57], [2.11, 6.13, 1.47]]}}, "density": {"method": "The volume that VASP's r²SCAN+rVV10 gave after the learned potential's quench.", "known_error": "It was 4% from the measured density (root mean square) in 45 oxide glasses and dense films.", "g_per_cm3": 2.54}, "thermal_conductivity": {"method": "Calculated by the harmonic theory of Allen and Feldman, in r²SCAN+rVV10 without spin, by our plane-wave PAW DFT code. That relaxed the cell's atoms again at its volume, to 0.003 eV/Å, and found its force constants by perturbation theory, at 500 eV and Γ. They were interpolated to 4×4×4 wavevectors, with the long-ranged forces of the Born charges. A mode's diffusivity sums its couplings to the others by the heat flux, and we gave that sum's delta function a Gaussian's standard deviation of 1.3 meV, which is four spacings of the lower half of the modes. The modes have Bose–Einstein statistics, and the structure is frozen at every temperature. Anharmonicity, the long free paths of sound waves, any electrons' heat and a film's interfaces are left out.", "known_error": "It usually reads low, and it failed its check on films. For about 55 bulk oxide glasses at room temperature, it gave a median 0.8 of the measured value, and 0.65 to 1.1 for eight in ten. About a quarter of those were measured as diffusivities, which we multiplied by our own heat capacities. For 19 oxide and nitride films the median was 0.8 too, but that range was 0.5 to 1.6, and it predicted the changes between one laboratory's films no better than assuming none. In–Zn and In–Ga–Zn oxides read 0.45 to 0.75, and no oxide of Hf or Zr could be checked. Other temperatures are nearly unchecked, and the cold values can be much lower still, as Si₃N₄'s was at 100 K.", "at_300_k_w_per_m_k": 0.818, "along_x_y_and_z_at_300_k_w_per_m_k": [0.794, 0.806, 0.853], "by_temperature_w_per_m_k": {"100 K": 0.439, "150 K": 0.592, "200 K": 0.694, "250 K": 0.765, "300 K": 0.818, "400 K": 0.89, "500 K": 0.934, "600 K": 0.964}}, "dielectric_response": {"method": "Perturbation theory in r²SCAN+rVV10 by our DFT code, on a shifted 2×2×2 mesh, with the ions' part from the harmonic modes at Γ. One soft mode can dominate that part in a cell.", "known_error": "These weren't themselves checked against measurements. In 356 oxide cells both constants were a median 2% above those of a method in VASP, whose static constant erred by about 25% against measured oxides. That one was 1.6 to 1.8 times too high for five of nine films with much La or Zr, and only 0.4 to 0.6 of the four highest measured constants, those of Nb₂O₅, SrTa₂O₆, LaLuO₃ and a bismuth borate.", "electronic_dielectric_constant": 2.43, "static_dielectric_constant": 6.17, "mean_born_charges_e": {"Ca": 2.32, "O": -1.71, "Si": 3.14}}, "run_times": ["r²SCAN+rVV10 relaxation, perturbation theory with a field and Allen–Feldman sums in our DFT code (102 atoms): 524 s on 16 vCPUs (AMD EPYC)."]}